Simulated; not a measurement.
{"formula": "SiI3", "space_group": "R-3", "property": "band gap under pressure", "method": {"name": "r²SCAN+rVV10, from cells of slightly less and more volume with the shape and atoms relaxed, at 0 K", "program": "dft", "known_error": "In our tests of r²SCAN on nine mostly stiff crystals without moments, the gap's dE/d ln V was on average 1.0 eV from the measured one and its dE/dP 7 meV per GPa, though a soft crystal's error per GPa can be many times that."}, "notes": ["Its molecules, chains or layers are only weakly bound to one another, so the modulus, and any slope per GPa, is rough.", "The slopes leave out spin–orbit coupling, which can change them.", "The remaining notes are on the crystal's structure and ground state.", "In a crystal of molecules, the gap in r²SCAN+rVV10 was typically 35 to 45% narrower than by G₀W₀ in our tests.", "With spin–orbit coupling a gap in r²SCAN+rVV10 is usually too narrow, so it needn't be nearer the real one than the gap without."], "structure": {"cell": {"a": 7.158, "c": 22.121}, "sites": [["Si", "6c", 0, 0, 0.0528], ["I", "18f", 0.0057, 0.3286, 0.086]], "relaxed_in": "r²SCAN+rVV10", "starting_structure": "a measured one from the Crystallography Open Database"}, "values": {"gap_slope_with_pressure_meV_per_GPa": -194, "gap_slope_with_log_volume_eV": 1.71, "least_direct_gap_slope_with_log_volume_eV": 1.07, "hydrostatic_bulk_modulus_GPa": 8.8}, "ground_state": {"method": "r²SCAN+rVV10", "program": "dft", "energy_above_hull_meV_per_atom": 0, "band_gap_eV": 3.12, "band_gap_with_spin_orbit_eV": 2.97, "magnetic_order": "none"}, "notes_on_the_results": {"notes": ["With 2% less and more volume (steps of 0.02 in ln V), and the shape and atoms relaxed, the pressure changes by +0.19 and −0.16 GPa, which is a bulk modulus of 8.8 GPa. Each 1% of volume changes a by 0.32% and c by 0.36%.", "The r²SCAN+rVV10 gap changes by −35 meV when squeezed and by +34 meV when stretched, so dE/d ln V is 1.71 eV and dE/dP is −194.2 meV per GPa.", "The least direct gap changes by −22 meV when squeezed and by +21 meV when stretched, so its dE/d ln V is 1.07 eV and its dE/dP is −121.3 meV per GPa."]}, "run_times": {"this_property": ["r²SCAN+rVV10 relaxation in a fixed cell, 5 runs (8 atoms, 128 k-points): from 4 s (1 step) to 12 s (4 steps) on 16 vCPUs (AMD EPYC), summing to 40 s.", "r²SCAN+rVV10 single point with band energies, 3 runs (8 atoms, bands at 16 k-points): from 7 s (25 k-points) to 8 s (32 k-points) on 4 vCPUs (AMD EPYC), summing to 23 s.", "Together these used 12 vCPU-minutes."]}}